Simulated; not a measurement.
{"formula": "Cr4SnGeC2", "space_group": "P-6m2", "property": "orbital make-up of the electronic states", "method": {"name": "r²SCAN, with Löwdin's projections of the states", "program": "our DFT code", "known_error": "In our tests on 61 crystals, our DFT code and VASP agreed within 0.05 eV on a centre and 1 point on a share nine times in ten, but another choice of orbitals often changes a share by 10 to 60% of itself, and typically moves a centre by 0.1 eV, or by 0.3 for an early metal's d and 0.7 for a metal's p."}, "notes": ["Our DFT code projects the states on free atoms' orbitals, made orthogonal by Löwdin's method, and our own script averages over energy, so counts and shares are approximate.", "A shell's centre is the mean energy of the middle 80% of its filled states, over all its element's atoms, and its marks are the means around their 10% and 90% points. Its count includes its share of the bonds, so a formally empty shell has one too.", "Energies are from the Fermi level, and states are counted down to −17 eV. A shell may have gaps between its marks, so its centre is a mean and needn't be a level. Weight in a distant band can pull a mark far out, and the centre too.", "Densities of states are of both spins, and are converged to about 5%, except beside narrow peaks and in dips. Those at the Fermi level are averaged over about 0.1 eV, so beside a steep edge they take in its tail.", "The rest of the states lies in shells that aren't named, such as most elements' outer s, or in no orbital, as between the atoms. Most metals' empty p shells aren't projected on, so their neighbours' counts and shares take in part of that weight.", "These states are calculated without spin–orbit coupling, which would split Sn 5p.", "The remaining notes are on the crystal's structure and ground state.", "r²SCAN puts the magnetic metals Cr, Fe and Co too low in energy beside many of their compounds, so one that has been made can seem unstable, most of all where that element is among its competing phases. r²SCAN puts grey tin, the reference for Sn, about 0.1 eV per atom too far below white tin, the metal (against the real difference in Mehl et al., arXiv:2010.07168). So a metal's formation energy can be about 0.1 eV too high for each Sn atom, as our fit to measured intermetallics also finds, with a wide scatter. That changes its energy above the hull only where elemental Sn is a competing phase.", "r²SCAN can give a metal moments that are too large, or that the real one lacks, and can choose the wrong order."], "values": {"filled_shells": {"Cr 3d": {"electrons_per_atom": 5.0, "centre_eV": -2.7, "lower_mark_eV": -6.3, "upper_mark_eV": -0.7}, "Sn 5s": {"electrons_per_atom": 1.4, "centre_eV": -7.84, "lower_mark_eV": -11.2, "upper_mark_eV": -3.0}, "Sn 5p": {"electrons_per_atom": 2.8, "centre_eV": -3.97, "lower_mark_eV": null, "upper_mark_eV": -1.0}, "Ge 4s": {"electrons_per_atom": 1.5, "centre_eV": -8.87, "lower_mark_eV": -11.2, "upper_mark_eV": -4.5}, "Ge 4p": {"electrons_per_atom": 2.8, "centre_eV": -3.47, "lower_mark_eV": null, "upper_mark_eV": -1.0}, "C 2p": {"electrons_per_atom": 3.4, "centre_eV": -4.5, "lower_mark_eV": -6.1, "upper_mark_eV": -2.0}}, "states_at_the_fermi_level_per_eV_per_atom": 0.49, "mean_states_per_eV_per_atom_in_ranges_from_the_fermi_level": {"−1.5 to 0 eV": 0.61, "−0.3 to 0 eV": 0.41, "0 to 0.3 eV": 0.66, "0 to 1.5 eV": 0.55}, "shares_at_the_fermi_level_percent": {"Cr 3d": 76, "Ge 4p": 10, "Sn 5p": 6, "C 2p": 4, "Ge 4s": 1, "Sn 5s": 1, "the rest": 2}, "states_at_the_fermi_level_per_eV_per_atom_of_its_element": {"Cr 3d": 0.74, "Sn 5s": 0.024, "Sn 5p": 0.23, "Ge 4s": 0.032, "Ge 4p": 0.39, "C 2p": 0.071}}, "structure": {"cell": {"a": 3.079, "c": 12.501}, "sites": [["Cr", "2g", 0, 0, 0.3424], ["Cr", "2h", "1/3", "2/3", 0.1826], ["Sn", "1a", 0, 0, 0], ["Ge", "1d", "1/3", "2/3", 0.5], ["C", "2i", "2/3", "1/3", 0.262]], "relaxed_in": "r²SCAN", "starting_structure": "a calculated one from the Open Quantum Materials Database"}, "ground_state": {"method": "r²SCAN", "program": "our DFT code", "energy_above_hull_meV_per_atom": 22, "magnetic_order": "antiferromagnetic"}, "notes_on_the_results": {"notes": ["Part of Sn 5p lies far down, among the s bands, which pull its lower mark down to −9.0 eV, so that isn't given as a value.", "Part of Ge 4p lies far down, among the s bands, which pull its lower mark down to −8.0 eV, so that isn't given as a value.", "Within 1.5 eV of the Fermi level the density of states, per eV and atom and averaged over about 0.1 eV, is highest (0.97) at +1.45 eV. Within 1.5 eV of the Fermi level it is lowest (0.18) at +0.90 eV."]}, "run_times": {"this_property": ["Our DFT code, r²SCAN single point with density of states (16 atoms, 507 k-points, 1,728-point k-mesh for the density of states, spin-polarised): 1.7 min on 16 vCPUs (Intel Xeon)."]}}